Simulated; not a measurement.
{"formula": "Rb3AlO3", "space_group": "C2/m", "property": "Seebeck coefficient against doping and temperature", "of": {"carriers": "electrons"}, "method": {"name": "Boltzmann equation at a constant relaxation time, on r²SCAN's bands with spin–orbit coupling", "program": "The DFT code and BoltzTraP2 26.3.1", "known_error": "In our only tests with gaps over 1 eV in r²SCAN, on three oxides and TiCoSb, whose gaps reach 2.2 eV, it fell short of all 14 measured coefficients, typically by a third."}, "notes": ["BoltzTraP2 interpolated the bands from 128 k-points that symmetry leaves distinct, and misses further points near the edges by about 1 meV.", "Each mass is that of one parabolic band with as many electrons and the same conductivity or Seebeck coefficient.", "The values without an axis are for grains of all orientations side by side. In so low a symmetry the axes are the conductivity's principal ones, which are found anew at each doping and temperature.", "While one sign of carrier conducts, the coefficient depends on how the relaxation time changes with energy, and not on its length. The second set of values has scattering in proportion to the density of states, which in doped crystals missed measurements by more, nearly always falling short, and sometimes had the wrong sign.", "The highest power factor is sought among the dopings of 10¹⁷ to 10²¹ per cm³ that give the coefficient the carriers' own sign, and leave the Fermi level within 0.5 eV of the gap.", "Doping only moves the Fermi level in the static crystal's bands, which is crude at 10²¹ per cm³. Phonon drag and polarons are left out, and whether the crystal can be so doped or so heated isn't calculated.", "The remaining notes are on the crystal's structure and ground state.", "The gap in r²SCAN is typically 20 to 30% too narrow, by our tests."], "caution": "Some of these results are doubtful; see the notes after them.", "values": {"net_doping_per_cm3": [1e+18, 1e+19, 1e+20, 1e+21], "seebeck_coefficient_microvolt_per_K": {"300 K": [-376, -188, -56, null], "600 K": [-466, -272, -105, null], "900 K": [-520, -324, -144, null]}, "seebeck_coefficient_with_scattering_by_density_of_states_microvolt_per_K": {"300 K": [-327, -147, -35, null], "600 K": [-417, -225, -70, null], "900 K": [-469, -274, -102, null]}, "seebeck_coefficient_by_axis_microvolt_per_K": {"best conducting": {"300 K": [-376, -188, -56, null], "600 K": [-466, -272, -105, null], "900 K": [-520, -323, -144, null]}, "second": {"300 K": [-376, -188, -56, null], "600 K": [-466, -272, -105, null], "900 K": [-520, -323, -144, null]}, "third": {"300 K": [-376, -188, -56, null], "600 K": [-466, -272, -106, null], "900 K": [-520, -324, -145, null]}}, "conductivity_over_relaxation_time_1e18_per_ohm_m_s": {"300 K": [0.069, 0.69, 6.5, null], "600 K": [0.067, 0.67, 6.4, null], "900 K": [0.065, 0.65, 6.2, null]}, "conductivity_over_relaxation_time_by_axis_1e18_per_ohm_m_s": {"best conducting": {"300 K": [0.072, 0.72, 6.8, null], "600 K": [0.07, 0.7, 6.7, null], "900 K": [0.068, 0.68, 6.5, null]}, "second": {"300 K": [0.072, 0.71, 6.7, null], "600 K": [0.07, 0.69, 6.6, null], "900 K": [0.068, 0.67, 6.5, null]}, "third": {"300 K": [0.063, 0.63, 6.0, null], "600 K": [0.061, 0.61, 5.9, null], "900 K": [0.06, 0.59, 5.7, null]}}, "fermi_level_above_the_conduction_band_bottom_eV": {"300 K": [-0.05, 0.02, 0.19, null], "600 K": [-0.15, -0.02, 0.17, null], "900 K": [-0.27, -0.09, 0.15, null]}, "conductivity_mass_in_electron_masses": {"300 K": [0.41, 0.41, 0.43, null], "600 K": [0.42, 0.42, 0.44, null], "900 K": [0.43, 0.43, 0.45, null]}, "seebeck_mass_in_electron_masses": {"300 K": [0.4, 0.4, 0.41, null], "600 K": [0.4, 0.41, 0.41, null], "900 K": [0.41, 0.41, 0.41, null]}, "highest_power_factor_over_relaxation_time_1e10_W_per_m_K2_s": {"300 K": 2.6, "600 K": 7.3, "900 K": 13}, "doping_at_that_power_factor_per_cm3": {"300 K": 2e+19, "600 K": 6e+19, "900 K": 1e+20}, "seebeck_coefficient_at_that_power_factor_microvolt_per_K": {"300 K": -129, "600 K": -136, "900 K": -134}, "gap_of_these_bands_eV": 3.42}, "structure": {"cell": {"a": 7.27, "b": 11.414, "c": 6.773, "beta": 104.38}, "sites": [["Rb", "4g", 0, 0.1974, 0], ["Rb", "4h", 0, 0.268, 0.5], ["Rb", "4i", 0.3701, 0, 0.1528], ["Al", "4i", 0.1566, 0, 0.6457], ["O", "4i", 0.0979, 0, 0.3662], ["O", "8j", 0.226, 0.3735, 0.2387]], "relaxed_in": "r²SCAN", "starting_structure": "a calculated one from the Materials Project"}, "ground_state": {"method": "r²SCAN", "program": "dft", "energy_above_hull_meV_per_atom": 0, "magnetic_order": "none"}, "notes_on_the_results": {"notes": ["The bands have a gap of 3.42 eV, against a gap of 3.42 eV without spin–orbit coupling.", "Within 0.3 eV of their bottom, the conduction bands have minima at Γ (one valley).", "A null Seebeck coefficient at one doping is where the Fermi level would lie over 0.5 eV beyond the gap, which wasn't calculated.", "The remaining notes are on the crystal's structure and ground state.", "Learned potentials relaxed some other structures of this formula and put them higher, and DFT didn't calculate them, so one may still be lower."]}, "run_times": {"this_property": ["r²SCAN+SOC single point with band energies, 3 runs (14 atoms, 32 k-points): from 15 s (bands at 40 k-points) to 19 s (bands at 60 k-points) on 16 vCPUs (AMD EPYC), summing to 51 s.", "BoltzTraP2, band interpolation and Boltzmann transport (14 atoms, 11 bands, 128 irreducible k-points): 8 s on 4 vCPUs (AMD EPYC).", "BoltzTraP2, band interpolation and search for valleys (14 atoms, 11 bands, 128 irreducible k-points): 4 s on 4 vCPUs (AMD EPYC).", "Together these used 14 vCPU-minutes."]}}